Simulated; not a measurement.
{"formula": "BaSn2O2(OH)2", "space_group": "P2_1/m", "property": "point defect", "of": {"defect": "F on O's site", "site": ["O", "4f", 0.1466, 0.5013, 0.7247]}, "method": {"name": "HSE06 supercell at one k-point, with the atoms held where r²SCAN+rVV10 left them after a search in PBEsol, and corrected for its size", "program": "VASP 6.6.1, with our DFT code for the band gap and the permittivities, and pydefect 0.10.1 for the correction"}, "notes": ["Charges from +3 to −1 were calculated, in a supercell of 72 atoms whose images lie 10.3 Å apart. There, at one mean-value k-point, away from Γ, VASP relaxed 19 defect structures with PBEsol, and then, with r²SCAN+rVV10, the best at each charge that the defect held. A relaxation stops, often at its first step in the second functional, once it is predicted to gain under 4 meV more in the first or 8 meV in the second, and that gain is counted. One that runs out of steps may have up to 50 meV left. The size correction (after Kumagai and Oba) uses a static permittivity of 7.1 to 15.0 by axis. Of three sites it is on the one that is lowest at a charge of +1, by 0.11 and 1.15 eV in PBEsol. Its other charges were started only there, and on another site its levels may differ. Of the four sites that O has, only three were calculated.", "Only the nearest neighbours are listed, so longer bonds may be left out.", "The remaining notes are on the crystal's structure and ground state.", "The gap in r²SCAN+rVV10 is typically 20 to 30% too narrow, by our tests."], "caution": "Some of these results are doubtful; see the notes after them.", "structure": {"cell": {"a": 7.181, "b": 5.731, "c": 7.514, "beta": 108.46}, "sites": [["Ba", "2e", 0.191, 0.25, 0.4351], ["Sn", "2e", 0.0873, 0.25, 0.8927], ["Sn", "2e", 0.6475, 0.25, 0.1425], ["O", "2e", 0.5289, 0.25, 0.3593], ["O", "2e", 0.7942, 0.25, 0.7081], ["O", "4f", 0.1466, 0.5013, 0.7247], ["H", "2e", 0.6348, 0.25, 0.4805], ["H", "2e", 0.7042, 0.25, 0.7808]], "relaxed_in": "r²SCAN+rVV10", "starting_structure": "a measured one from the Crystallography Open Database"}, "values": {"host_band_gap_eV": 2.65, "stable_charges": null, "transition_levels": null}, "ground_state": {"method": "r²SCAN+rVV10", "program": "our DFT code", "energy_above_hull_meV_per_atom": 30, "magnetic_order": "none"}, "notes_on_the_results": {"notes": ["VASP then ran HSE06 on two of the defect's structures and on the perfect cell, with the atoms held. Those are the states that were stable in r²SCAN or might become so, and the hybrid hasn't tested any other charge. The valence-band top is the perfect cell's highest level, moved by r²SCAN's step from its k-point to the true top, and the gap of 2.7 eV is HSE06's by our DFT code. These values leave out spin–orbit coupling, which hardly changes the ground state's gap.", "A charge of −1 isn't counted, since its last carriers are probably the band's own, which only so small a cell holds near the defect.", "As the Fermi level rises through the gap, the defect's charge seems to go from +1 to −1. (+1/−1) isn't settled: at a charge of 0, the search for a trapped electron found only one that is spread over many atoms, whose depth this method can't give. The charge of −1 may not be stable at all, since the state at a charge of 0 may lie lower.", "Counting from the valence-band top, the study from r²SCAN+rVV10's energies, in the same gap, has (+1/−1) unsettled at 2.32 eV. Not all of that study's levels are settled.", "At a charge of +1, it has 2 Sn at 2.21 to 2.27 Å, where O had 2 Sn at 2.06 Å. At a charge of −1, it has 2 Sn at 2.32 to 2.35 Å, 2 Ba at 2.66 to 2.69 Å, 4 O at 2.75 to 2.83 Å and 1 H at 2.75 Å, where O had 2 Sn at 2.06 Å, 2 Ba at 2.71 to 2.74 Å, 4 O at 2.85 to 2.96 Å and 1 H at 2.90 Å.", "At a charge of −1 a carrier has a wide orbital, which in so small a cell gains up to 0.11 eV too much by exchange with itself, so it may be bound that much less.", "At a charge of −1 the extra electrons spread widely from each of the search's usual starting structures that settled in PBEsol, whose conduction band lies too low. So four distorted starting structures were relaxed again at a k-point where that band lies 0.42 eV higher. The lowest structure that kept those electrons localised gave no such state back at the usual k-point, with its atoms held. A DX centre isn't ruled out.", "These further numbers aren't settled. By HSE06's own states, at +1 and −1, (+1/−1) lies 0.37 eV below the conduction-band bottom. The energy of so spread an electron depends on the cell. At its one k-point, the perfect crystal's lowest empty level lies 0.02 eV above the conduction-band bottom, and the electron gains up to 0.11 eV by exchange with itself.", "HSE06 often makes so wide a gap too narrow, by a few tenths of an eV or, in the widest, by over 2 eV, so levels may lie further from one edge or both than is given, and one just inside the true gap may be missed.", "The remaining notes are on the crystal's structure and ground state.", "The crystal's relaxation began in space group P2_1 with 18 atoms in the primitive cell, and ended within 0.03 Å of the higher symmetry of space group P2_1/m."], "on_the_method": {"known_error": "Twenty donors' levels were 0.13 eV from measured ones on average, but the eight deeper than 0.1 eV were 0.3 off and the worst 1.2."}}, "run_times": {"this_property": ["Our DFT code, r²SCAN single point (18 atoms, 36 k-points): 29 s on 4 vCPUs (AMD EPYC).", "Our DFT code, r²SCAN single point (18 atoms, 150 k-points): 12 s on 16 vCPUs (AMD EPYC).", "Our DFT code, r²SCAN single point with band energies, 2 runs (18 atoms, 36 k-points): 11 s (bands at 47 k-points) and 18 s (bands at 93 k-points) on 16 vCPUs (AMD EPYC).", "Our DFT code, r²SCAN single point with band energies (18 atoms, 36 k-points, bands at 27 k-points): 45 s on 4 vCPUs (AMD EPYC).", "Our DFT code, HSE06 single point with band energies (18 atoms, 36 k-points, bands at 2 k-points): 88 s on 16 vCPUs (AMD EPYC).", "Our DFT code, r²SCAN single point with band energies (18 atoms, 64 k-points, bands at 4 k-points): 38 s on 4 vCPUs (Intel Xeon).", "Our DFT code, r²SCAN DFPT Γ-point phonons, permittivity and Born charges with their ground state (18 atoms, 60 k-points, further k-points of its own for the field's response): 46 s on 16 vCPUs (AMD EPYC).", "pydefect, finite-size charge corrections, 22 runs: 2 to 3 s each on 4 vCPUs, summing to 49 s.", "Its runs, timed or not, include those on the perfect crystal, and the semilocal search for the defect's structures."]}}